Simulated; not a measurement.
{"material": "amorphous Ge₄₇Te₃₆Se₁₇", "family": "selector and phase-change alloys", "design": {"base": "Ge", "second": "Se", "second_percent": 17, "third": "Te", "third_percent": 36, "fourth": null, "fourth_percent": 0}, "nominal_atomic_percent": {"Ge": 47.0, "Se": 17.0, "Te": 36.0}, "method": "One cell of this glass, which learned potentials quenched from the melt and DFT then relaxed. One cell's values scatter about the glass's. The melts were cooled under a load, which was chosen to bring six trial glasses near their measured densities. So fast a quench leaves more disorder than a real glass has, and the composition may really crystallise or unmix. VASP then calculated the cells in r²SCAN+rVV10 at one k-point, without spin. A cell counts as relaxed if no force is over 0.15 eV/Å. A learned potential proposes how the ions follow a strain or a field, and directions in which it slides are pinned. That can leave one cell's modulus a fifth too high. The moduli are Voigt's averages, an upper bound. Neighbours are counted within 0.4 Å of the sum of their covalent radii but not across four-membered rings, and their means are over the atoms. The mean bond length averages each kind of bond's median. The formation energy is from the elements' crystals and molecules, whose runs had their own cutoff and k-meshes, with no correction. The electrons' responses are plain r²SCAN's. The spectrum is of independent electrons on a finer mesh, with the empty bands raised by HSE06's shift. Tauc's line is fitted where α is 100,000 to 400,000 per cm. The index is at 1550 nm, from that spectrum alone. The index leaves out the defects' absorption, below the Tauc gap or under 0.25 eV in r²SCAN. A nearly gapless cell's index can be a fifth from the others'.", "check_against_measurements": {"summary": "Against measurements on chalcogenide films and glasses, this method's mean error, and its root-mean-square error in a change, were: density 3% low and 4% (32 cases, and 1 with no value); Young's modulus 14% low and 20% (32 cases); index 7% high and 11% (18 cases); dielectric constant κ 4% high and 24% (8 cases, and 2 with no value); Tauc gap 22% low and 29% (27 cases). Over amorphous materials of all sorts, they were 1% high and 2% for 50 bond lengths, and 1% high and 13% for 53 coordination numbers. Between like materials the Tauc gap did no better than predicting no change. There were too few cases to judge dielectric constant κ. No formation energy or thermal conductivity was compared.", "properties": {"density": {"bar": "met", "least_change_taken_as_resolved": "10%"}, "Young's modulus": {"bar": "missed, with an error in a change of 20%, against a bar of 13% and 44% for predicting no change", "least_change_taken_as_resolved": "22%"}, "refractive index": {"bar": "missed, with an error in a change of 11%, against a bar of 3.5% and 22% for predicting no change", "least_change_taken_as_resolved": "13%"}, "mean bond length": {"bar": "missed, with an error in a change of 2.7% among films, against a bar of 2% and 22% for predicting no change", "least_change_taken_as_resolved": "4%"}, "mean coordination number": {"bar": "missed, with an error in a change of 13% (15% among films), against a bar of 10% and 69% for predicting no change", "least_change_taken_as_resolved": "17%"}}, "failed": {"Tauc gap, between like materials": "an error in a change of 29%, against a bar of 9% and 24% for predicting no change"}}, "doubts": ["Its gap in r²SCAN is under 0.25 eV on the spectrum's finer mesh, and defect levels often inflate such a cell's ε∞, which here is 15.9."], "atoms_in_the_cell": {"Ge": 47, "Se": 17, "Te": 36}, "density_g_per_cm3": 5.199, "youngs_modulus_gpa": 24.826, "mean_coordination": 2.92, "mean_bond_length_angstrom": 2.639, "formation_energy_ev_per_atom": 0.005, "refractive_index": 4.374, "tauc_gap_ev": 0.48, "bulk_modulus_gpa": 21.866, "shear_modulus_gpa": 9.47, "electronic_dielectric_constant": 15.867, "hse06_gap_between_levels_at_gamma_ev": 0.692, "failures": [], "structure_from_the_learned_potential": {"cubic_cell_side_angstrom": 14.365, "positions_angstrom": {"Ge": [[0.042, 11.852, 9.21], [4.02, 2.623, 8.074], [9.503, 4.16, 11.464], [0.724, 2.435, 7.95], [4.273, 7.771, 8.611], [4.888, 4.242, 11.408], [2.864, 5.912, 3.197], [2.925, 14.022, 1.819], [5.808, 12.875, 13.12], [11.976, 12.885, 1.544], [0.799, 3.721, 5.74], [12.368, 1.55, 2.836], [3.189, 0.623, 11.368], [12.658, 4.99, 9.287], [11.878, 2.59, 6.795], [7.234, 2.187, 3.101], [9.089, 3.394, 4.307], [5.326, 9.562, 3.605], [11.036, 6.719, 14.13], [12.777, 7.755, 12.478], [8.898, 8.898, 8.04], [9.032, 9.747, 4.262], [14.189, 4.63, 0.335], [1.133, 12.458, 1.047], [7.761, 10.224, 6.289], [2.284, 1.993, 1.295], [9.79, 1.256, 13.428], [3.933, 12.449, 5.125], [10.59, 4.313, 13.686], [13.347, 10.349, 13.1], [9.884, 13.919, 5.815], [1.57, 0.065, 8.272], [10.569, 9.675, 9.742], [7.16, 5.743, 1.991], [10.131, 12.677, 11.508], [12.568, 10.073, 6.322], [13.878, 9.474, 2.332], [6.855, 1.168, 10.207], [3.561, 4.384, 13.809], [6.405, 13.226, 4.204], [14.218, 8.701, 8.477], [7.004, 10.128, 10.978], [10.125, 7.542, 3.609], [6.708, 7.52, 10.897], [3.676, 2.869, 5.554], [3.604, 10.198, 11.795], [1.823, 5.967, 6.315]], "Se": [[1.878, 2.569, 13.375], [12.188, 7.888, 10.006], [10.162, 5.032, 9.413], [1.518, 6.898, 8.584], [2.25, 3.376, 9.582], [11.181, 3.702, 3.217], [5.665, 9.115, 5.927], [2.622, 14.281, 4.16], [0.822, 9.979, 10.384], [4.313, 7.091, 11.018], [1.294, 7.478, 4.563], [3.338, 10.812, 3.393], [3.372, 12.728, 12.562], [10.035, 10.186, 11.967], [12.862, 2.313, 9.033], [9.271, 1.76, 11.015], [0.506, 13.874, 10.369]], "Te": [[4.418, 3.4, 1.837], [14.162, 12.192, 3.252], [13.879, 5.452, 11.894], [7.681, 12.759, 10.351], [4.984, 7.461, 2.072], [5.43, 13.855, 1.353], [1.344, 9.949, 0.225], [8.478, 3.067, 0.382], [7.236, 5.347, 12.39], [4.205, 0.001, 8.728], [10.905, 11.518, 4.505], [7.267, 6.872, 8.394], [5.565, 1.627, 12.455], [12.794, 6.565, 1.67], [12.872, 0.648, 5.425], [10.872, 7.925, 6.608], [9.283, 13.2, 14.047], [1.138, 12.26, 6.868], [1.923, 6.299, 0.434], [0.374, 3.137, 2.75], [9.289, 2.455, 6.811], [7.333, 10.944, 2.636], [7.382, 12.722, 6.751], [8.832, 0.004, 3.307], [11.655, 10.196, 0.907], [6.09, 1.605, 5.473], [12.798, 4.917, 6.133], [6.247, 3.664, 8.923], [4.396, 5.462, 5.912], [8.112, 5.944, 4.572], [13.734, 13.487, 13.81], [5.933, 10.095, 13.412], [4.771, 10.466, 9.339], [11.771, 11.664, 8.477], [12.226, 2.268, 13.631], [8.843, 7.691, 0.988]]}}, "structure_relaxed_by_dft": {"cubic_cell_side_angstrom": 14.401, "positions_angstrom": {"Ge": [[0.021, 11.778, 9.229], [4.048, 2.424, 8.133], [9.496, 4.336, 11.473], [0.754, 2.325, 7.942], [4.162, 7.825, 8.605], [4.797, 4.336, 11.416], [2.904, 5.876, 3.309], [2.949, 14.069, 1.644], [5.811, 13.001, 13.113], [12.003, 13.033, 1.525], [0.742, 3.744, 5.807], [12.469, 1.564, 2.747], [3.106, 0.589, 11.405], [12.657, 4.756, 9.384], [11.943, 2.487, 6.751], [7.299, 2.075, 3.107], [9.177, 3.335, 4.3], [5.324, 9.547, 3.613], [11.086, 6.817, 14.209], [12.802, 7.912, 12.588], [8.938, 8.865, 8.035], [9.07, 9.715, 4.212], [14.268, 4.732, 0.33], [1.094, 12.537, 0.928], [7.808, 10.18, 6.261], [2.317, 2.034, 1.198], [9.933, 1.326, 13.595], [3.928, 12.482, 4.994], [10.598, 4.457, 13.685], [13.188, 10.501, 13.093], [9.977, 13.885, 5.887], [1.59, 14.322, 8.252], [10.602, 9.621, 9.755], [7.203, 5.706, 2.041], [10.027, 12.798, 11.417], [12.588, 10.094, 6.278], [13.69, 9.613, 2.4], [7.046, 1.335, 10.596], [3.566, 4.58, 13.854], [6.389, 13.165, 4.177], [14.2, 8.663, 8.58], [6.996, 10.164, 10.724], [10.141, 7.535, 3.476], [6.729, 7.563, 10.822], [3.7, 2.81, 5.613], [3.591, 10.265, 11.944], [1.858, 5.919, 6.462]], "Se": [[1.877, 2.792, 13.355], [12.18, 7.805, 10.136], [10.118, 4.966, 9.324], [1.567, 6.933, 8.725], [2.285, 3.314, 9.58], [11.34, 3.718, 3.39], [5.652, 9.141, 5.93], [2.666, 14.318, 4.008], [0.742, 9.956, 10.512], [4.352, 7.107, 10.99], [1.512, 7.51, 4.702], [3.328, 10.766, 3.323], [3.336, 12.768, 12.666], [9.881, 10.318, 11.886], [12.892, 2.115, 9.019], [9.409, 1.867, 11.172], [0.467, 13.815, 10.355]], "Te": [[4.502, 3.413, 1.715], [14.185, 12.369, 3.177], [14.185, 5.767, 12.079], [7.512, 13.1, 10.245], [5.041, 7.416, 2.138], [5.486, 13.933, 1.314], [1.067, 9.963, 0.228], [8.547, 3.159, 0.428], [7.18, 5.431, 12.422], [4.169, 14.227, 8.879], [11.0, 11.466, 4.451], [7.263, 6.87, 8.332], [5.428, 1.734, 12.603], [12.844, 6.654, 1.716], [12.97, 0.581, 5.319], [10.938, 7.928, 6.575], [9.315, 13.257, 14.02], [1.235, 12.072, 6.91], [1.949, 6.393, 0.675], [0.462, 3.068, 2.749], [9.358, 2.288, 6.811], [7.332, 10.907, 2.603], [7.401, 12.697, 6.65], [8.926, 14.341, 3.344], [11.53, 10.343, 0.873], [6.081, 1.484, 5.465], [12.803, 4.97, 6.476], [6.391, 3.377, 8.947], [4.47, 5.335, 6.188], [8.202, 5.883, 4.605], [13.726, 13.693, 13.834], [6.119, 10.251, 13.273], [4.541, 10.512, 9.377], [11.771, 11.651, 8.492], [12.337, 2.522, 13.602], [8.799, 7.68, 0.935]]}}, "run_times": ["melt and quench on a learned NEP in LAMMPS, and an anneal on PET-MAD-S 1.6, 6 runs (100 atoms): 724 to 903 s each on 4 vCPUs (Intel Xeon).", "r²SCAN+rVV10 relaxation in VASP, 6 runs (100 atoms): 601 to 1,890 s each on 16 vCPUs (AMD EPYC, Intel Xeon).", "r²SCAN response to a field in VASP, with no result, 3 runs: 50 to 6,532 s each on 16 vCPUs (AMD EPYC, Intel Xeon).", "r²SCAN+rVV10 elastic constants in VASP, 6 runs (100 atoms): 1,067 to 2,318 s each on 16 vCPUs (AMD EPYC, Intel Xeon).", "HSE06 levels in VASP, 4 runs (100 atoms): 189 to 330 s each on 16 vCPUs (AMD EPYC, Intel Xeon).", "r²SCAN optical spectrum in VASP, 4 runs (100 atoms): 343 to 980 s each on 16 vCPUs (AMD EPYC, Intel Xeon).", "r²SCAN response to a field in VASP (100 atoms): 2,110 s on 16 vCPUs (Intel Xeon).", "r²SCAN+rVV10 force constants in VASP (100 atoms): 682 s on 16 vCPUs (Intel Xeon)."]}